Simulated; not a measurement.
{"subject": "A step of wet etching: the Si–H bond of SiH(GeH₃)₂–H, attacked in water by F⁻, with 3 further water molecules", "context": "The cluster is a free molecule that stands for one site of SiGe, with no lattice to hold it. The etchant is met in ammonium fluoride and buffered HF. Clusters and etchants are crossed systematically, so this needn't be a workable etch, and one step's rate isn't a film's etch rate.", "cluster_smiles": "[GeH3][SiH:1]([GeH3])[H:2]", "etchant_smiles": "[F-:3]", "numbered_atoms": "1 is the centre, 2 leaves it, and 3 or an atom like it attacks. Protons on N, O, S and halogens are free to move, so the names are of the starting forms.", "total_charge": -1, "method": {"search": "A learned potential (OrbMol-v2), with a correction for the solvent that we fitted to DFT, searched at random for the complexes, intermediates and saddles, with protons passing directly or by way of the other molecules. It kept only paths on which the named etchant breaks the named bond, though a water may bind the centre too, and which leave the cluster's other bonds whole. So an attack by another of the molecules, on another bond or on a capping group may be faster. Most of that search ran on a quicker network that we taught to copy the potential, which then refined the lowest. All structures are closed shells, so no path by way of radicals, or of the solid's own electrons and holes, was searched.", "structures_and_vibrations": "B3LYP-D4 in PySCF, in a C-PCM continuum of water with SMD's radii (but at least 2 Å for metals), then converged the lowest candidates, followed each saddle downhill to both its ends by relaxations in short steps, and gave the vibrations, by differences of its forces. Its basis is def2-SVP on H to F, and def2-TZVP on heavier atoms without the main groups' f functions, with diffuse functions on N, chalcogens and halogens. Every structure, vibration and energy here is from DFT or beyond. ", "energies": "Final energies are single points by PySCF, in the def2-TZVPD basis with density fitting, in SMD's continuum of water at 25 °C, with SMD18's radii for Br and I and at least 2 Å for each metal. Elements past Kr have def2's scalar-relativistic core potentials, and there is no other relativity, no spin–orbit coupling and no counterpoise correction. The second continuum is C-PCM, with 1.2 times the van der Waals radii (1.32 Å for H, and at least 2.4 Å for metals) and no surface tensions. The values in a vacuum are on the same structures. There most ions with two or more negative charges don't bind their last electrons, which only the basis holds in. CCSD(T) is a composite estimate of its basis limit in a vacuum, with ωB97M-V's solvation energy added: Hartree–Fock in quadruple zeta, MP2's correlation extrapolated from triple and quadruple zeta (both by PySCF), and Psi4's DLPNO-CCSD(T) less its local MP2 in triple zeta, with its normal cut-offs, but for a tight one on pairs and looser ones on triples. The bases are jun-cc-pV(n+d)Z for H, B to F and Al to Cl, cc-pwCVnZ for the d block, and aug-cc-pwCVnZ less its highest diffuse shell for the heavier p block, with core potentials from Cu on. The d block's outer cores and the heavier p block's d shells are correlated, and other cores are frozen. On 14 small reactions of ours, the local approximation was 0.014 eV (0.6% of their mean size) from canonical CCSD(T) on average, and at most 0.04 eV (3%), and bound every complex a little too weakly.", "charges_and_bond_orders": "Charges, Wiberg's bond orders (both in intrinsic atomic orbitals) and frontier levels are ωB97M-V's in SMD. Atoms are numbered by their lines in that point's own structure, and angles are in degrees.", "free_energies": "A free energy adds to each method's energy the zero-point and thermal terms of a rigid rotor and harmonic oscillator, with Grimme's free-rotor entropy for soft modes, at 1 mol/L. Each state is the lowest arrangement that was found for it, with no symmetry number or entropy of conformers, so values are for one bond. Changes of conformer and of hydrogen bonds, the moves of protons away from an intermediate's centre or within the reactants' and products' complexes, and a metal's uptake of water are all taken to be fast.", "barriers_and_rates": "The barrier is the largest rise in free energy along the path, from the separate reactants, their complex, or any intermediate that is reached before that rise's top. B3LYP-D4, with estimated thermal terms, judges which minima off the path are so reached. But where such a minimum seemed deep enough to raise the barrier, and its way in lay within about 30 kJ/mol of that top, ωB97M-V at 25 °C settles it for all methods. Every method's barrier is along the path that is lowest by ωB97M-V, which needn't be its own lowest. Rates are Eyring's, with no tunnelling or recrossing. The continuum is that of pure water at 25 °C at every temperature, which is a rough stand-in for a hot or concentrated bath, and its own entropy is counted in the energy. Bringing molecules together costs a gas's entropy here, so a barrier from the separate reactants probably grows too fast with temperature, by roughly 15 kJ/mol in 100 K, and these rates give no reliable activation energy."}, "known_errors": "These calculations missed their check against measurements, in every method. On 31 measured rates of molecules in water, ωB97M-V's barriers are 13 kJ/mol (17%) off on average, which is over a hundredfold in rate. It orders 49 of 53 clearly different pairs of molecules' rates rightly, but its differences are about as far off as the measured ones are large. Against 19 etch rates of Si, Ge and their compounds, each taken as one site's barrier, it's 27 kJ/mol (30%) off, and orders only 16 of 21 clear pairs rightly, so it doesn't predict selectivities. Its 22 activation energies are 30 kJ/mol (51%) too low on average. No molecule tested an oxidation, fluoride's attack on Si, or any bond of Si or Ge but Si–O, and nothing tested HfO₂, ZrO₂, a low-k film or any III–V compound but AlN. For Si–Si and Si–H bonds, ωB97M-V's barriers are 4 kJ/mol (5%) off on average against five etch rates of silicon, in baths with no oxidant. In our own tests, three new searches in place of the one, with an earlier and less thorough way of following them up, moved 102 barriers by 4 kJ/mol (6%) on average, 13 of them by over 10, and by at most 26. Converging and vibrating the structures again in a triple-zeta basis on every atom moved 21 smaller cases' barriers by 1.2 kJ/mol (1.4%) on average, and by at most 4. The forces leave out the grid's response. Adding it, on a finer grid, moved 34 structures' free energies by 0.3 kJ/mol on average (0.4% of a typical barrier), and by at most 3.", "separate_reactants": {"about": "The zero of every level is the cluster alone at 1 mol/L, and the etchant together with its waters at 1 mol/L, each in the continuum.", "cluster": {"centre": "Si2", "centre's_charge": 0.28, "centre's_neighbours": [{"atoms": "Si2–H7", "group": "H, which leaves", "length_ang": 1.488, "bond_order": 0.96, "charge": -0.12}, {"atoms": "Si2–Ge1", "group": "GeH₃", "length_ang": 2.391, "bond_order": 1.0, "charge": 0.23, "angle_from_the_leaving_atom": 110}, {"atoms": "Si2–Ge3", "group": "GeH₃", "length_ang": 2.39, "bond_order": 1.0, "charge": 0.23, "angle_from_the_leaving_atom": 110}, {"atoms": "Si2–H8", "group": "H", "length_ang": 1.488, "bond_order": 0.96, "charge": -0.12, "angle_from_the_leaving_atom": 108}], "highest_filled_eV": -9.557, "lowest_empty_eV": 1.316}, "etchant_with_its_waters": {"molecules": "F⁻ + 3 H₂O", "highest_filled_eV": -11.043, "imaginary_modes_counted_as_real_per_cm": ["44i"]}}, "mechanism": "associative: the centre takes a new group, and the bond breaks afterwards", "lowest_path_found": [{"point": "the reactants' complex", "molecules": "Ge₂SiH₈ + F⁻ + 3 H₂O", "free_energy_at_25_C_kJ_per_mol": {"ωB97M-V": 34.4, "PBE0-D3(BJ)": 33.8, "r²SCAN-D4": 33.7, "LC-ωPBE-D3(BJ)": 34.5, "ωB97M-V in C-PCM": 45.4}, "energy_without_thermal_terms_by_ωB97M-V_kJ_per_mol": -21.9, "centre": "Si2", "centre's_charge": 0.28, "centre's_neighbours": [{"atoms": "Si2–H4", "group": "H, which leaves", "length_ang": 1.489, "bond_order": 0.96, "charge": -0.12}, {"atoms": "Si2–Ge1", "group": "GeH₃", "length_ang": 2.389, "bond_order": 1.0, "charge": 0.23, "angle_from_the_leaving_atom": 108}, {"atoms": "Si2–Ge3", "group": "GeH₃", "length_ang": 2.389, "bond_order": 1.0, "charge": 0.23, "angle_from_the_leaving_atom": 108}, {"atoms": "Si2–H12", "group": "H", "length_ang": 1.486, "bond_order": 0.96, "charge": -0.12, "angle_from_the_leaving_atom": 108}], "imaginary_modes_counted_as_real_per_cm": ["12i"]}, {"point": "saddle 1", "what": "Between the two ends of its descents, Si2–F5 forms.", "unstable_mode_per_cm": "92i", "that_mode_mostly_changes": ["Si2–F5"], "free_energy_at_25_C_kJ_per_mol": {"ωB97M-V": 53.5, "PBE0-D3(BJ)": 58.4, "r²SCAN-D4": 52.7, "LC-ωPBE-D3(BJ)": 63.9, "ωB97M-V in C-PCM": 46.0}, "energy_without_thermal_terms_by_ωB97M-V_kJ_per_mol": -9.2, "centre": "Si2", "centre's_charge": 0.48, "centre's_neighbours": [{"atoms": "Si2–H4", "group": "H, which leaves", "length_ang": 1.484, "bond_order": 0.93, "charge": -0.15}, {"atoms": "Si2–Ge1", "group": "GeH₃", "length_ang": 2.459, "bond_order": 0.87, "charge": 0.09, "angle_from_the_leaving_atom": 97}, {"atoms": "Si2–Ge3", "group": "GeH₃", "length_ang": 2.392, "bond_order": 0.97, "charge": 0.2, "angle_from_the_leaving_atom": 119}, {"atoms": "Si2–F5", "group": "F", "length_ang": 2.126, "bond_order": 0.18, "charge": -0.67, "hydrogen_bonds_accepted": 2, "angle_from_the_leaving_atom": 82}, {"atoms": "Si2–H12", "group": "H", "length_ang": 1.484, "bond_order": 0.93, "charge": -0.15, "angle_from_the_leaving_atom": 117}]}, {"point": "intermediate 1", "what": "an adduct", "molecules": "Ge₂SiH₈F⁻ + 3 H₂O", "free_energy_at_25_C_kJ_per_mol": {"ωB97M-V": 46.5, "PBE0-D3(BJ)": 51.6, "r²SCAN-D4": 45.7, "LC-ωPBE-D3(BJ)": 60.3, "ωB97M-V in C-PCM": 37.6}, "energy_without_thermal_terms_by_ωB97M-V_kJ_per_mol": -15.7, "centre": "Si2", "centre's_charge": 0.57, "centre's_neighbours": [{"atoms": "Si2–H4", "group": "H, which leaves", "length_ang": 1.488, "bond_order": 0.91, "charge": -0.16}, {"atoms": "Si2–Ge1", "group": "GeH₃", "length_ang": 2.521, "bond_order": 0.79, "charge": 0.02, "angle_from_the_leaving_atom": 92}, {"atoms": "Si2–Ge3", "group": "GeH₃", "length_ang": 2.394, "bond_order": 0.96, "charge": 0.17, "angle_from_the_leaving_atom": 120}, {"atoms": "Si2–F5", "group": "F", "length_ang": 1.905, "bond_order": 0.28, "charge": -0.65, "hydrogen_bonds_accepted": 2, "angle_from_the_leaving_atom": 87}, {"atoms": "Si2–H12", "group": "H", "length_ang": 1.488, "bond_order": 0.91, "charge": -0.16, "angle_from_the_leaving_atom": 120}]}, {"point": "saddle 2", "what": "Between the two ends of its descents, Si2–H4 breaks and H17 moves from O6 to H4.", "unstable_mode_per_cm": "323i", "that_mode_mostly_changes": ["O6–H17"], "free_energy_at_25_C_kJ_per_mol": {"ωB97M-V": 122.3, "PBE0-D3(BJ)": 114.5, "r²SCAN-D4": 104.2, "LC-ωPBE-D3(BJ)": 127.6, "ωB97M-V in C-PCM": 119.6}, "energy_without_thermal_terms_by_ωB97M-V_kJ_per_mol": 67.5, "centre": "Si2", "centre's_charge": 0.73, "centre's_neighbours": [{"atoms": "Si2–H4", "group": "H₂, which leaves", "length_ang": 2.073, "bond_order": 0.18, "charge": -0.24}, {"atoms": "Si2–Ge1", "group": "GeH₃", "length_ang": 2.39, "bond_order": 0.96, "charge": 0.21, "angle_from_the_leaving_atom": 78}, {"atoms": "Si2–Ge3", "group": "GeH₃", "length_ang": 2.389, "bond_order": 0.96, "charge": 0.21, "angle_from_the_leaving_atom": 80}, {"atoms": "Si2–F5", "group": "F", "length_ang": 1.685, "bond_order": 0.51, "charge": -0.63, "hydrogen_bonds_accepted": 0, "angle_from_the_leaving_atom": 176}, {"atoms": "Si2–H12", "group": "H", "length_ang": 1.483, "bond_order": 0.92, "charge": -0.15, "angle_from_the_leaving_atom": 77}], "other_changing_bonds": [{"atoms": "H4–H17", "length_ang": 0.914, "bond_order": 0.6}, {"atoms": "O6–H17", "length_ang": 1.407, "bond_order": 0.28}]}, {"point": "the products' complex", "molecules": "Ge₂SiH₈OF⁻ + H₂ + 2 H₂O", "free_energy_at_25_C_kJ_per_mol": {"ωB97M-V": -18.2, "PBE0-D3(BJ)": -4.2, "r²SCAN-D4": -21.2, "LC-ωPBE-D3(BJ)": -0.1, "ωB97M-V in C-PCM": -29.4}, "energy_without_thermal_terms_by_ωB97M-V_kJ_per_mol": -58.9, "centre": "Si2", "centre's_charge": 1.02, "centre's_neighbours": [{"atoms": "Si2–H4", "group": "H₂, which leaves", "length_ang": 4.279, "bond_order": 0, "charge": 0.0}, {"atoms": "Si2–Ge1", "group": "GeH₃", "length_ang": 2.404, "bond_order": 0.9, "charge": 0.12}, {"atoms": "Si2–Ge3", "group": "GeH₃", "length_ang": 2.566, "bond_order": 0.72, "charge": -0.04}, {"atoms": "Si2–F5", "group": "F", "length_ang": 1.779, "bond_order": 0.39, "charge": -0.65, "hydrogen_bonds_accepted": 1}, {"atoms": "Si2–O6", "group": "OH", "length_ang": 1.705, "bond_order": 0.68, "charge": -0.88, "hydrogen_bonds_accepted": 1}, {"atoms": "Si2–H12", "group": "H", "length_ang": 1.492, "bond_order": 0.86, "charge": -0.2}]}], "barrier": {"at_25_C_kJ_per_mol": {"ωB97M-V": 122.3, "PBE0-D3(BJ)": 114.5, "r²SCAN-D4": 104.2, "LC-ωPBE-D3(BJ)": 127.6, "ωB97M-V in C-PCM": 119.6}, "range_over_the_methods_kJ_per_mol": 23.4, "that_range_as_percent_of_ωB97M-V's_barrier": 19, "by_ωB97M-V_it_runs": "from the separate reactants to saddle 2", "its_parts_by_ωB97M-V_kJ_per_mol": {"energy_in_a_vacuum": 6.1, "the_continuum": 61.4, "zero_point_energy": -1.0, "thermal_enthalpy": -1.6, "minus_T_times_entropy": 57.5}, "the_same_rise_by_the_structures'_B3LYP-D4_kJ_per_mol": 129.8}, "rates": [{"celsius": 25, "barrier_by_ωB97M-V_kJ_per_mol": 122.3, "log10_of_the_rate_per_second_with_1_mol_per_L_of_etchant": {"ωB97M-V": -8.6, "PBE0-D3(BJ)": -7.3, "r²SCAN-D4": -5.5, "LC-ωPBE-D3(BJ)": -9.6, "ωB97M-V in C-PCM": -8.2}, "log10_of_the_dilute_rate_constant_from_the_separate_reactants_by_ωB97M-V_L_per_mol_s": -8.6}, {"celsius": 80, "barrier_by_ωB97M-V_kJ_per_mol": 132.7, "log10_of_the_rate_per_second_with_1_mol_per_L_of_etchant": {"ωB97M-V": -6.8, "PBE0-D3(BJ)": -5.6, "r²SCAN-D4": -4.1, "LC-ωPBE-D3(BJ)": -7.5, "ωB97M-V in C-PCM": -6.4}}], "net_reaction": {"about": "That bond's reaction with the neutral reagent, between separate molecules in the continuum with no explicit water, each at 1 mol/L but for water, which is pure. Against eight measured equilibria, ωB97M-V's net reactions are 28 kJ/mol (109%) too favourable for the four in which HF replaces a borate's OH, and 6 (47%) off on average for the rest. Against the NBS tables (Wagman et al., J. Phys. Chem. Ref. Data 11, Suppl. 2, 1982), ωB97M-V in SMD hydrates a lone HF 14 kJ/mol (43%) too weakly, and a water 4 kJ/mol (16%) too strongly, which by itself makes the side with HF too high.", "smiles": "F + [GeH3][SiH2][GeH3] >> F[SiH]([GeH3])[GeH3] + [H][H]", "free_energy_at_25_C_kJ_per_mol": {"ωB97M-V": -76.9, "PBE0-D3(BJ)": -67.0, "r²SCAN-D4": -81.6, "LC-ωPBE-D3(BJ)": -71.3, "CCSD(T)": -74.5, "ωB97M-V in C-PCM": -79.7}, "energy_without_thermal_terms_by_ωB97M-V_kJ_per_mol": -72.6}, "other_saddles_or_held_points": {"about": "These are the structures' own B3LYP-D4 energies, with no thermal terms, above the reactants' complex. None is on the paths above.", "list": [{"between": ["the reactants' complex", "an adduct"], "is_a_saddle": true, "energy_kJ_per_mol": 59.3, "changing_bonds_ang": ["Si–O 2.04", "F–H 1.09", "O–H 1.26"]}]}, "starts_in_the_search": 9938, "series": ["Si–H, with H or GeH₃ on the centre, in which what changes is the number of GeH₃ groups on the centre", "MH–H with two M′H₃ groups, in which what changes is the elements M and M′", "SiH(GeH₃)₂–H with each etchant"], "structures_ang": {"the separate cluster": ["Ge -1.961 -0.333 0.190", "Si 0.163 0.576 0.803", "Ge 1.845 -0.081 -0.761", "H -2.370 0.162 -1.212", "H -1.897 -1.874 0.157", "H -3.062 0.081 1.189", "H 0.534 0.108 2.167", "H 0.075 2.062 0.844", "H 1.973 -1.617 -0.805", "H 3.225 0.506 -0.394", "H 1.476 0.410 -2.177"], "the reactants' complex": ["Ge 1.987 -0.919 1.397", "Si 0.361 -1.859 -0.081", "Ge 0.495 -0.896 -2.263", "H 0.616 -3.322 -0.195", "F -1.668 1.707 0.349", "O -3.025 0.337 -1.370", "O 0.664 2.763 -0.064", "O -1.358 0.736 2.732", "H 2.030 -1.685 2.737", "H 1.671 0.558 1.711", "H 3.392 -0.983 0.762", "H -1.002 -1.681 0.484", "H -0.579 -1.493 -3.198", "H 1.880 -1.190 -2.879", "H 0.302 0.631 -2.221", "H -2.471 0.257 -2.160", "H -2.476 0.867 -0.724", "H -0.233 2.349 0.083", "H 1.289 2.098 0.261", "H -0.401 0.623 2.828", "H -1.474 1.103 1.810"], "saddle 1": ["Ge 2.899 0.001 2.543", "Si 0.797 0.553 1.393", "Ge 0.596 -1.405 0.033", "H 1.257 1.813 0.757", "F -1.028 1.083 0.440", "O -0.865 1.765 -2.075", "O -2.437 -0.320 -2.932", "O -3.209 -0.344 -0.177", "H 4.123 -0.201 1.597", "H 2.853 -1.322 3.368", "H 3.400 1.062 3.574", "H -0.051 0.669 2.606", "H 0.416 -1.063 -1.463", "H 1.835 -2.329 0.137", "H -0.626 -2.253 0.454", "H 0.062 1.690 -2.343", "H -0.873 1.537 -1.105", "H -1.861 -1.083 -3.089", "H -1.817 0.419 -2.706", "H -2.419 0.163 0.129", "H -3.052 -0.434 -1.140"], "intermediate 1": ["Ge 3.606 -0.941 0.849", "Si 1.584 0.282 -0.032", "Ge 0.086 -1.418 0.741", "H 1.872 1.464 0.824", "F 0.125 1.281 -0.741", "O -2.019 1.926 0.720", "O -1.579 0.148 -2.571", "O -3.778 0.443 -0.796", "H 3.688 -1.161 2.399", "H 3.867 -2.384 0.299", "H 4.970 -0.227 0.549", "H 2.110 0.230 -1.423", "H -1.426 -1.160 0.532", "H 0.292 -1.663 2.257", "H 0.411 -2.764 0.047", "H -2.160 2.882 0.649", "H -1.194 1.748 0.209", "H -2.401 0.176 -2.034", "H -0.909 0.538 -1.972", "H -3.211 0.983 -0.192", "H -3.935 -0.383 -0.314"], "saddle 2": ["Ge -1.340 0.809 -2.298", "Si -1.131 1.859 -0.162", "Ge 0.984 1.684 0.935", "H -1.176 -0.145 0.364", "F -1.195 3.497 -0.556", "O 0.044 -2.098 0.657", "O 1.236 -1.718 2.995", "O 1.619 -2.217 -1.464", "H -0.057 0.020 -2.638", "H -1.556 1.846 -3.426", "H -2.523 -0.182 -2.335", "H -2.320 1.760 0.719", "H 0.808 1.318 2.426", "H 1.762 3.020 0.874", "H 1.859 0.597 0.281", "H -0.637 -2.787 0.681", "H -0.698 -0.916 0.477", "H 0.771 -1.874 2.116", "H 1.271 -0.753 3.077", "H 1.004 -2.187 -0.667", "H 1.274 -1.533 -2.057"], "the products' complex": ["Ge -1.023 -1.243 -1.072", "Si 0.211 0.818 -0.980", "Ge -1.925 2.092 -0.351", "H -0.789 0.229 3.138", "F 1.716 0.002 -1.465", "O 1.021 1.267 0.451", "O 2.142 -0.840 1.946", "O 2.561 -2.350 -0.432", "H -0.317 -2.460 -1.730", "H -1.414 -1.693 0.358", "H -2.362 -1.051 -1.829", "H 0.306 1.673 -2.199", "H -2.844 2.314 -1.602", "H -1.755 3.558 0.190", "H -2.935 1.490 0.688", "H -1.267 0.479 2.601", "H 1.845 -2.985 -0.588", "H 2.323 -1.480 1.225", "H 1.759 -0.072 1.469", "H 0.486 1.786 1.067", "H 2.261 -1.532 -0.887"]}, "run_times": ["search by a learned potential (OrbMol-v2) plus a model of solvation, 4 runs (10 to 21 atoms): 15 to 1,329 s each on 16 vCPUs (AMD EPYC, Intel Xeon).", "convergence of saddles, with the descents to their ends, by B3LYP-D4 in C-PCM water, in PySCF, 4 runs (21 atoms): 80 to 673 s each on 8 vCPUs (AMD EPYC).", "relaxation of the lowest candidates by B3LYP-D4 in C-PCM water, in PySCF, 3 runs (21 atoms): 275 to 305 s each on 8 vCPUs (AMD EPYC, Intel Xeon).", "vibrations by B3LYP-D4 in C-PCM water, in PySCF, 5 runs (21 atoms): 364 to 608 s each on 16 vCPUs (AMD EPYC, Intel Xeon).", "relaxation of the lowest candidates by B3LYP-D4 in C-PCM water, in PySCF, 5 runs (2 to 11 atoms): 12 to 149 s each on 4 vCPUs (AMD EPYC, Intel Xeon).", "vibrations by B3LYP-D4 in C-PCM water, in PySCF, 5 runs (2 to 11 atoms): 4 to 245 s each on 4 vCPUs (AMD EPYC, Intel Xeon).", "search by a learned potential (OrbMol-v2) plus a model of solvation, 2 runs (2 atoms): 11 to 13 s each on 4 vCPUs (AMD EPYC).", "def2-TZVPD single points in PySCF, in four functionals in SMD water, and in ωB97M-V also in C-PCM and a vacuum, 10 runs (2 to 21 atoms): 5 to 1,271 s each on 4 vCPUs (AMD EPYC, Intel Xeon)."]}